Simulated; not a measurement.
{"conductor": "Ru (hcp)", "boundary": "(11-22)[1-100] symmetric tilt boundary", "disorientation_deg": 65, "guest": "C", "series": ["The resistance that guests add to the (11-22)[1-100] symmetric tilt boundary of Ru (hcp)", "The resistance that C adds to conductors' grain boundaries"], "method": "Landauer transmission at zero bias between two semi-infinite perfect crystals, from plane-wave PAW DFT in our DFT code, in r²SCAN, PBEsol and LAK (the meta-GGA of Lebeda, Aschebrock and Kümmel), all on one structure. The junction's potential comes from a slab of 87 atoms, with about 15 Å or more of each crystal, k-points that span 38 Å or more, a Gaussian smearing of 0.1 eV and no search for lower electronic states. Each crystal's potential comes from a bulk run of its own. The plane waves fade out smoothly around 450 eV in r²SCAN, 390 eV in PBEsol and 570 eV in LAK. The conductance per area, G, is averaged over the electrons' energies at 300 K, with the atoms at rest, and is summed over 810 inequivalent k-points in r²SCAN, which the program refined. With G₁ and G₂ the perfect crystals' ballistic conductances, the specific resistance is 1/G − (1/G₁ + 1/G₂)/2, a formula that takes the arriving electrons' directions to be randomised. 1 fΩ m² is 10⁻¹⁵ Ω m². Those sizes and methods are of the cell with 4.23 guests per nm². The clean boundary has the same cutoffs, in its own repeat.", "structure_found_by": "The clean boundary is flat, ordered and at 0 K. 2,347 trials on interatomic potentials, ranked by the learned potential PET-MAD, proposed its forms. r²SCAN relaxed the best in a periodic bicrystal, whose boundaries are about 13 Å apart, and this is the lowest that ended soundly, or the simplest that ties with it. It was then set between two perfect crystals at r²SCAN's lattice, which were held at the offset of that bicrystal's grains, and r²SCAN relaxed the 20 Å between them again, in a slab with about 7 Å or more of each. At 1.06 guests per nm², a learned potential proposed the guest's sites, r²SCAN relaxed 11 of them, and the lowest sound one was taken. Each denser cell starts from that site in a smaller repeat, with no new search, so it needn't be the lowest form at its coverage, and whether it would form wasn't calculated. Every cell was relaxed as a bicrystal with guests at one of its two boundaries, whose grains could part and slide, and then between perfect crystals as the clean one was. The guests are an ordered array, and not a random one. The dilute guest had no moment over 0.1 μB, so no cell has spin.", "tests": "On 15 ordered grain boundaries in 11 conductors, 25 Å of each crystal in the slab changed the resistance by at most 0.5%. Relaxing a region about 10 Å thicker around each of those boundaries changed its resistance by at most 2%. As a second code, SIESTA with TBtrans repeated 200 of our smaller ordered boundaries in PBEsol, on the same structures and by the same formula. Of those, 95 had a guest, and 183 were drawn at random. It gave no result on 2 more. Our DFT code's whole resistance differed from SIESTA's by a median 1.3%, and by at most 20%. In seven null tests, in which the guest was the host's own atom in a shaken supercell, the resistance came within 1.5% of the clean boundary's, and our margin for a real change is twice that. Without the refined run, what the guests add in the main method moved by a median 0.2% of the clean boundary's resistance, and by at most 3%, in 51 cells of 19 cases. A null test at copper's coherent twin was then 3.6% off, so without that run the margin is 7% at a boundary that reflects under a tenth.", "lab_check": "We found no usable measurement of what a known amount of an impurity adds to a boundary's resistance. On elemental metals' clean boundaries this method missed its lab check, as in earlier studies, since real polycrystals resisted up to several times as much.", "the_dilute_site": {"about": "In r²SCAN, PBEsol and RPBE, on r²SCAN's structures, scaled to each method's lattice, at a fixed length and at 0 K. A negative energy favours the boundary over the guest's lowest site in the bulk. In 20 tests, twice the area moved such an energy by about 0.04 eV on average (3 to 6% of the mean size), and by 0.2 eV at most. The lab check above isn't of these energies.", "sort": "an added atom", "distance_from_the_boundary's_plane_A": 0.0, "segregation_energy_eV": {"r²SCAN": -0.87, "PBEsol": -0.98, "RPBE": -0.79}}, "by_coverage": [{"guests_per_nm2": 1.06, "guests'_spacing_along_their_rows_and_between_those_A": [10.1, 9.3], "doubts": ["Some of these results are doubtful; see the notes after them."], "results": {"r²SCAN": {"specific_resistance_fOhm_m2": 0.397, "conductance_per_fOhm_m2": 1.008, "perfect_crystal's_ballistic_conductance_per_fOhm_m2": 1.68, "percent_of_channels_reflected": 40.0, "program's_estimate_of_the_k_sum's_error_in_the_conductance_percent": 0.9}, "PBEsol": {"specific_resistance_fOhm_m2": 0.399, "conductance_per_fOhm_m2": 1.003, "perfect_crystal's_ballistic_conductance_per_fOhm_m2": 1.67, "percent_of_channels_reflected": 40.0, "program's_estimate_of_the_k_sum's_error_in_the_conductance_percent": 0.8}, "LAK": {"specific_resistance_fOhm_m2": 0.397, "conductance_per_fOhm_m2": 1.01, "perfect_crystal's_ballistic_conductance_per_fOhm_m2": 1.69, "percent_of_channels_reflected": 40.1, "program's_estimate_of_the_k_sum's_error_in_the_conductance_percent": 0.8}}, "clean_boundary's_specific_resistance_fOhm_m2": {"r²SCAN": 0.392, "PBEsol": 0.394, "LAK": 0.394}, "added_resistance_fOhm_m2": {"r²SCAN": 0.005, "PBEsol": 0.005, "LAK": 0.004}, "added_as_percent_of_the_clean": {"r²SCAN": 1, "PBEsol": 1, "LAK": 1}, "agreement": "The change is within our margin of 3% in every method.", "in_r²SCAN": {"guest's_neighbours_within_1.25_times_its_shortest_bonds_A": {"Ru": [2.06, 2.06, 2.06, 2.08, 2.08, 2.11]}, "widening_over_the_clean_boundary_A": 0.04, "grains'_slide_from_the_start_A": 0.0, "largest_change_in_a_distance_under_3.5_A_from_the_start_A": 0.01, "guest's_Bader_charge_e": -0.85}, "notes_on_the_results": {"doubts": ["In r²SCAN and PBEsol and LAK this cell or the clean one lacks the second, refined self-consistent run, so their difference is less sure."]}}, {"guests_per_nm2": 4.23, "guests'_spacing_along_their_rows_and_between_those_A": [4.7, 5.0], "doubts": ["Some of these results are doubtful; see the notes after them."], "results": {"r²SCAN": {"specific_resistance_fOhm_m2": 0.412, "conductance_per_fOhm_m2": 0.9923, "perfect_crystal's_ballistic_conductance_per_fOhm_m2": 1.68, "percent_of_channels_reflected": 40.8, "program's_estimate_of_the_k_sum's_error_in_the_conductance_percent": 0.7}, "PBEsol": {"specific_resistance_fOhm_m2": 0.414, "conductance_per_fOhm_m2": 0.9863, "perfect_crystal's_ballistic_conductance_per_fOhm_m2": 1.67, "percent_of_channels_reflected": 40.9, "program's_estimate_of_the_k_sum's_error_in_the_conductance_percent": 0.7}, "LAK": {"specific_resistance_fOhm_m2": 0.41, "conductance_per_fOhm_m2": 0.9956, "perfect_crystal's_ballistic_conductance_per_fOhm_m2": 1.68, "percent_of_channels_reflected": 40.8, "program's_estimate_of_the_k_sum's_error_in_the_conductance_percent": 0.7}}, "clean_boundary's_specific_resistance_fOhm_m2": {"r²SCAN": 0.392, "PBEsol": 0.394, "LAK": 0.394}, "added_resistance_fOhm_m2": {"r²SCAN": 0.02, "PBEsol": 0.021, "LAK": 0.017}, "added_as_percent_of_the_clean": {"r²SCAN": 5, "PBEsol": 5, "LAK": 4}, "agreement": "All 3 methods with a value have it raise the resistance, by 4% to 5%.", "in_r²SCAN": {"guest's_neighbours_within_1.25_times_its_shortest_bonds_A": {"Ru": [2.07, 2.07, 2.07, 2.07, 2.08, 2.09]}, "widening_over_the_clean_boundary_A": 0.16, "grains'_slide_from_the_start_A": 0.01, "largest_change_in_a_distance_under_3.5_A_from_the_start_A": 0.09, "guest's_Bader_charge_e": -0.84}, "notes_on_the_results": {"doubts": ["In r²SCAN and PBEsol and LAK this cell or the clean one lacks the second, refined self-consistent run, so their difference is less sure."]}}], "the_boundary": {"about": "In r²SCAN, for the clean boundary in the periodic bicrystal. A bond joins atoms within 3.24 Å. An atom is disturbed if its neighbours lie, as a root mean square, over a tenth of the shortest bond from their places in either grain.", "lattice_constants_A": [2.704, 2.704, 4.262], "energy_J_m2": 0.768, "excess_volume_A3_per_A2": 0.13, "repeat's_area_A2": 23.6, "the_boundary's_plane_is": "a mirror", "disturbed_atoms_per_nm2": 25.4, "net_bonds_missing_per_nm2": 8.5, "shortest_distances_A": {"bicrystal": {"Ru–Ru": 2.5}, "bulk": {"Ru–Ru": 2.64}}}, "structure_at_4.23_guests_per_nm2": {"guest's_place_among_the_atoms_between_counted_from_0": 17, "repeat_in_the_plane_A": [[4.6836, 0.0, 0.0], [0.0, 5.0477, 0.0]], "lower_crystal": {"fills_the_heights_below_A": 2.919, "vectors_A": [[4.6836, 0.0, 0.0], [0.0, 5.0477, 0.0], [-2.3418, 0.7243, 1.1417]], "atoms_A": [["Ru", 3.906, 3.424, 5.773], ["Ru", 5.467, 1.625, 6.915]]}, "atoms_between_A": [["Ru", 3.127, 4.503, 3.489], ["Ru", 3.905, 1.979, 3.489], ["Ru", 0.784, 0.181, 4.634], ["Ru", 1.564, 2.705, 4.631], ["Ru", 3.127, 0.906, 5.775], ["Ru", 3.905, 3.43, 5.774], ["Ru", 1.567, 4.147, 6.905], ["Ru", 0.784, 1.624, 6.906], ["Ru", 3.124, 2.365, 8.064], ["Ru", 3.899, 4.885, 8.066], ["Ru", 0.782, 3.079, 9.174], ["Ru", 1.568, 0.552, 9.181], ["Ru", 3.891, 1.301, 10.345], ["Ru", 3.104, 3.817, 10.376], ["Ru", 0.774, 4.494, 11.434], ["Ru", 1.578, 1.979, 11.438], ["Ru", 3.114, 0.175, 12.769], ["C", 0.358, 0.975, 12.768], ["Ru", 3.854, 2.68, 12.77], ["Ru", 1.578, 1.979, 14.099], ["Ru", 0.774, 4.494, 14.103], ["Ru", 3.104, 3.816, 15.162], ["Ru", 3.891, 1.301, 15.193], ["Ru", 1.568, 0.551, 16.357], ["Ru", 0.783, 3.079, 16.363], ["Ru", 3.899, 4.885, 17.472], ["Ru", 3.124, 2.365, 17.473], ["Ru", 0.784, 1.624, 18.631], ["Ru", 1.568, 4.147, 18.632], ["Ru", 3.905, 3.43, 19.763], ["Ru", 3.127, 0.905, 19.763], ["Ru", 1.564, 2.705, 20.906], ["Ru", 0.784, 0.181, 20.904], ["Ru", 3.906, 1.979, 22.049], ["Ru", 3.127, 4.503, 22.049]], "upper_crystal": {"fills_the_heights_above_A": 22.619, "vectors_A": [[-4.6836, 0.0, 0.0], [0.0, -5.0477, 0.0], [2.3418, -0.7243, 1.1417]], "atoms_A": [["Ru", 5.468, 1.625, 18.623], ["Ru", 3.906, 3.424, 19.764]]}}, "run_times": ["r²SCAN relaxation between two leads, in our DFT code (58 atoms): 11 s on one H200.", "r²SCAN relaxation of a bicrystal and its third vector, in our DFT code, 2 runs (176 to 177 atoms): 48 to 420 s each on 32 vCPUs (AMD EPYC, Intel Xeon).", "r²SCAN relaxation between two leads, in our DFT code (233 atoms): 28 s on one H100.", "r²SCAN transmission in our DFT code, 2 runs (87 to 345 atoms): 80 to 691 s each on one H100.", "PBEsol transmission in our DFT code, 2 runs (87 to 345 atoms): 71 to 605 s each on one H100.", "LAK transmission in our DFT code, 2 runs (87 to 345 atoms): 87 to 830 s each on one H100.", "r²SCAN transmission in our DFT code (86 atoms): 382 s on 32 vCPUs (Intel Xeon).", "PBEsol transmission in our DFT code (86 atoms): 227 s on 32 vCPUs (AMD EPYC).", "LAK transmission in our DFT code (86 atoms): 782 s on 32 vCPUs (AMD EPYC 9755).", "r²SCAN relaxation of a bicrystal and its third vector, in our DFT code, 2 runs (44 to 45 atoms): 20 to 57 s each on 16 vCPUs (AMD EPYC).", "r²SCAN relaxation between two leads, in our DFT code (59 atoms): 164 s on 32 vCPUs (AMD EPYC 9755)."]}